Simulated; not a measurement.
{"formula": "TiRh3", "space_group": "P6_3/mmc", "property": "electric field gradients and quadrupole couplings", "method": {"name": "r²SCAN", "program": "dft", "known_error": "In our tests on 74 crystals, 83 quadrupole couplings of various elements lay typically 10% from the measured ones, and within 25% four times in five, though small ones can be far off."}, "notes": ["The gradients are for atoms at rest. Vzz is the tensor's principal value of largest size. A coupling is the size of eQVzz/h, for the isotope's tabulated quadrupole moment Q (Stone, IAEA, INDC(NDS)-0833, 2021)."], "caution": "Some of these results are doubtful; see the notes after them.", "values": {"sites": {"Ti": {"Vzz_1e21_V_per_m2": -0.44, "asymmetry": 0.0, "Vzz_axis": "along c", "isotope": "49Ti", "quadrupole_coupling_size_MHz": 2.61, "highest_NQR_line_MHz": 0.56}, "Rh": {"Vzz_1e21_V_per_m2": -2.34, "asymmetry": 0.06}}}, "structure": {"cell": {"a": 5.461, "c": 4.332}, "sites": [["Ti", "2c", "1/3", "2/3", 0.25], ["Rh", "6h", 0.8339, 0.6678, 0.25]], "relaxed_in": "r²SCAN", "starting_structure": "a calculated one from the Open Quantum Materials Database"}, "ground_state": {"method": "r²SCAN", "program": "dft", "energy_above_hull_meV_per_atom": 23, "magnetic_order": "none"}, "notes_on_the_results": {"notes": ["At Rh, a coarser mesh of k-points may change the gradient by up to a quarter, or by 0.04 × 10²¹ V/m² where it is small.", "The remaining notes are on the crystal's structure and ground state.", "The crystal lies 23 meV per atom above another structure of this formula, a measured one (COD 1537861) in space group Pm-3m."]}, "run_times": {"this_property": ["r²SCAN single point with electric field gradients (8 atoms, 4,275 k-points): 17 s on 16 vCPUs (AMD EPYC).", "r²SCAN single point with electric field gradients (8 atoms, 2,160 k-points): 28 s on 4 vCPUs (Intel Xeon).", "Together these used 6.4 vCPU-minutes."]}}